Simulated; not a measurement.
{"formula": "Mn3Au5", "space_group": "P4/mmm", "property": "relaxed structure and formation energy", "method": {"name": "r²SCAN", "program": "our DFT code", "known_error": "On magnetic metals in our tests, it missed measured formation enthalpies by 0.08 eV per atom and volumes by 2% on average. Its competing phases and elements may have used any of our builds. Put on one zero, their energies agreed within 0.13 meV per atom in nine of ten, but about one magnetic run in fifty ended in another state."}, "notes": ["A learned potential took the relaxation's first steps, and DFT finished it. No distortion of lower symmetry was looked for, except any that an order of spins or orbitals brings, so the crystal may be unstable against one.", "The values with spin–orbit coupling rest on a further run, with no atom moved and the spins started along c. All the others leave it out. In our tests on six compounds, our DFT code and VASP differed by 0.01 eV per atom on average in the coupling's effect on the formation energy.", "The hull is built from a list of measured and predicted phases of these elements, in the same method. Most of those were relaxed by a learned potential and then loosely by DFT, which in a few left the potential's cell as it was.", "In our tests the cohesive energies of 22 transition metals missed by 0.4 eV per atom on average, and a compound carries its elements' errors in proportion.", "The states at the Fermi level are averaged over about 0.1 eV.", "A label such as Mn1 counts that element's sites, in the structure's order.", "The formation energy is relative to antiferromagnetic δ-Mn (lower in r²SCAN than its usual form) and fcc Au.", "Our list of phases has no other structure of this formula, so none was compared.", "r²SCAN can give a metal moments that are too large, or that the real one lacks, and can choose the wrong order.", "r²SCAN's large moments on Mn made several metals' volumes over 5% too large in our tests."], "values": {"formation_energy_eV_per_atom": -0.314, "energy_above_hull_meV_per_atom": 2, "cohesive_energy_eV_per_atom": 3.66, "band_gap_eV": 0.0, "states_at_fermi_level_per_eV_per_atom": 0.33, "unenhanced_sommerfeld_coefficient_mJ_per_K2_per_mol_of_atoms": 0.78, "density_g_per_cm3": 14.31, "volume_Å3_per_atom": 16.68, "magnetic_order": "antiferromagnetic", "kind_of_order_is_decided_in_this_method": true, "net_moment_μB_per_formula_unit": 0.0, "formation_energy_with_spin_orbit_eV_per_atom": -0.329, "band_gap_with_spin_orbit_eV": 0.0, "states_at_fermi_level_with_spin_orbit_per_eV_per_atom": 0.35, "dimensions_of_bonding": 3, "is_polar": false, "nearest_neighbours_Å": {"Mn–Au": 2.75}, "neighbours": {"Mn1": "10 Au (8 at 2.77 and 2 at 2.99 Å)", "Mn2": "9 Au (4 at 2.75, 4 at 2.82 and 1 at 2.95 Å) and 1 Mn at 2.98 Å", "Au1": "8 Mn at 2.82 Å and 2 Au at 2.85 Å", "Au2": "5 Mn (4 at 2.75 and 1 at 2.99 Å) and 5 Au (1 at 2.85 and 4 at 2.87 Å)", "Au3": "5 Mn (4 at 2.77 and 1 at 2.95 Å) and 5 Au (1 at 2.81 and 4 at 2.87 Å)"}, "lowest_mixture_of_other_formulas": [{"formula": "Mn2Au3", "space_group": "I4/mmm", "share_of_atoms": 0.625, "formation_energy_eV_per_atom": -0.326, "structure_is_from": "Alexandria"}, {"formula": "MnAu2", "space_group": "I4/mmm", "share_of_atoms": 0.375, "formation_energy_eV_per_atom": -0.299, "structure_is_from": "the Materials Project"}], "energy_above_that_mixture_meV_per_atom": 2}, "structure": {"cell": {"a": 3.379, "c": 11.681}, "sites": [["Mn", "1a", 0, 0, 0], ["Mn", "2h", 0.5, 0.5, 0.3726], ["Au", "1b", 0, 0, 0.5], ["Au", "2g", 0, 0, 0.2562], ["Au", "2h", 0.5, 0.5, 0.1204]], "relaxed_in": "r²SCAN", "before_relaxation": {"source": "a calculated one from the Alexandria database", "space_group": "P4/mmm", "cell": {"a": 3.359, "c": 11.966}, "sites": [["Mn", "1a", 0, 0, 0], ["Mn", "2h", 0.5, 0.5, 0.3718], ["Au", "1b", 0, 0, 0.5], ["Au", "2g", 0, 0, 0.2565], ["Au", "2h", 0.5, 0.5, 0.1193]]}}, "notes_on_the_results": {"notes": ["The relaxed crystal is itself among the listed phases, one from Alexandria."]}, "run_times": {"relaxation_and_ground_state": ["The learned potential PET-OMat, first guess at the structure, which DFT may not use (8 atoms): 8 s on 4 vCPUs (AMD EPYC).", "Our DFT code, r²SCAN single point, 8 runs (spin-polarised): from 11 s (8 atoms, 64 k-points) to 35 s (8 atoms, 726 k-points) on 4 vCPUs (AMD EPYC), summing to 2.6 min.", "Our DFT code, r²SCAN single point, 6 runs (spin-polarised): from 14 s (16 atoms, 192 k-points, light settings) to 24 s (16 atoms, 484 k-points) on 16 vCPUs (AMD EPYC), summing to 1.8 min.", "Our DFT code, r²SCAN relaxation, 5 runs (spin-polarised): from 14 s (8 atoms, 288 k-points, 7 steps) to 39 s (16 atoms, 484 k-points, 5 steps) on 16 vCPUs (AMD EPYC), summing to 1.8 min.", "Our DFT code, r²SCAN single point with band energies (16 atoms, 484 k-points, bands at 100 k-points, spin-polarised): 39 s on 16 vCPUs (AMD EPYC).", "Our DFT code, r²SCAN single point with density of states (16 atoms, 98 k-points, 784-point k-mesh for the density of states, spin-polarised): 24 s on 16 vCPUs (AMD EPYC).", "Our DFT code, r²SCAN+SOC single point with density of states (16 atoms, 98 k-points, 784-point k-mesh for the density of states): 88 s on 16 vCPUs (AMD EPYC).", "Together these used 1.8 vCPU-hours."]}}